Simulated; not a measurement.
{"material": "amorphous SiO₂/largely crystalline HfO₂ with an oxide layer of 50% Ta and 50% V", "family": "dipole layers between amorphous silica and largely crystalline hafnia", "design": {"dopant": "Ta", "codopant": "V", "share": 50}, "added_cations_1e14_per_cm2": {"Ta": 3.63, "V": 3.63}, "method": "Learned potentials made this structure. NEP89 quenched the two films, and PET-MAD relaxed them, and then, with every mass set to 25 u, melted the middle of the stack at 5000 K, held it at 3200 K for 4.5 ps, cooled it to 1400 K in 9 ps and then to 100 K, and relaxed it. r²SCAN at 500 eV (PAW, Γ point, dipole correction) then relaxed it for up to 12 steps, towards 0.12 eV/Å. Atoms tagged 0 stayed where the potentials put them, and those tagged 2 moved as one body. The undoped stacks' and crystalline oxides' values were calculated beforehand in the DFT code, with the same PAW files. A threshold shift is the vacuum step of a blank, which is the same stack with a layer of HfO₂, less this stack's.", "check_against_measurements": "This method missed its check: for six elements, differences between mean shifts were 0.32 V off, where 0.25 was allowed and predicting no change gives 0.44. That supports a large change's direction, and not its size. The other quantities are unchecked. No measured shift was compared for V.", "limits": "There is no silicon channel, gate metal or fixed charge, and the layer was put at the interface by hand. The potentials have no explicit long-range electrostatics. PET-MAD's energies favour large dipoles more than r²SCAN's do, so it probably exaggerates differences between layers. The slab's free faces can set its gap. The melt's height is fixed by an assumed volume for each oxide, which the added thickness mostly repeats.", "note": "This is one small glass. Its step scatters from glass to glass by 0.6 to 1.2 V, depending on the layer, so only the mean of many is a prediction. A state's shares are as the DFT code divides it among the atoms, and another division would give other shares.", "zero_of_the_shifts": "The blank only adds HfO₂ to HfO₂, which should shift nothing, yet its vacuum step lies 0.26 ± 0.05 V from that of the stack with no layer, for an unknown cause. So the zero of these shifts is unsure by about that much, and those from the blank were mostly more negative than the measured ones.", "threshold_shift_of_all_cells_V": {"mean": -0.324, "standard_error": 0.056, "cells": 124, "mean_from_the_stack_with_no_layer": -0.07}, "r2SCAN": {"vacuum_step_hafnia_less_silica_eV": -0.163, "slab_gap_eV": 1.823, "highest_filled_state_shares": {"O": 0.95, "Si": 0.0, "Hf": 0.05, "V": 0.0, "Ta": 0.0}, "lowest_empty_state_shares": {"O": 0.29, "Si": 0.01, "Hf": 0.0, "V": 0.69, "Ta": 0.01}, "threshold_shift_V": -0.803, "largest_force_left_eV_per_angstrom": 0.108, "dopants": {"Ta": {"effective_coordination_number": 4.76, "oxygen_bond_angstrom": 1.921, "share_of_its_oxygens_on_Si": 0.17, "share_of_its_oxygens_on_Hf": 0.44}, "V": {"effective_coordination_number": 3.76, "oxygen_bond_angstrom": 1.706, "share_of_its_oxygens_on_Si": 0.33, "share_of_its_oxygens_on_Hf": 0.33}}, "Si_O_Si_bridges": 42, "oxygens_on_one_Si": 12, "O_O_bonds": 0}, "HSE06_on_that_structure": {"vacuum_step_hafnia_less_silica_eV": -0.24, "slab_gap_eV": 2.972}, "structure_from_the_learned_potentials": {"cell_angstrom": [10.5, 10.5, 30.0], "elements": "O Si Si Si O O O Si O O O O O O O Si O O Si Si O O Si O O Si O O Si O Si O Si O Si O O O Si O O O O O Si Si O O O Si O O O O Si O O Si O O O O O Si O Si O Si Si Si O O O O Hf O O O Hf Hf O Hf O Hf Hf O O Hf O O O O Hf O O O O Hf Hf O O O Hf O O Hf O O O O Hf O Hf Hf O O Hf Hf Hf O O O O O O O O O Hf O O Hf Hf Hf Hf O O O O Hf O O O O V O Ta O O O O O O V O O O O O Ta Ta O O V O O O O V Ta O O", "tags": "0001010110010101001110110111000101111000000100001001010101111010110001011212121111122222121211121222222211212221121212112122121111212212112221111111111111111111111111111111", "positions_angstrom": [[7.743, 0.365, 5.592], [9.655, 6.299, 8.21], [7.18, 1.645, 6.467], [9.142, 6.181, 11.258], [1.966, 5.513, 5.794], [2.798, 3.959, 9.703], [10.245, 7.582, 7.425], [2.298, 8.745, 10.202], [9.613, 2.798, 9.785], [6.762, 8.245, 5.397], [7.498, 1.3, 8.045], [9.935, 0.409, 10.542], [8.402, 5.485, 7.56], [6.47, 7.851, 16.823], [0.429, 5.288, 8.132], [0.193, 10.082, 11.71], [3.124, 0.401, 6.818], [3.268, 7.054, 7.556], [2.681, 8.826, 14.597], [2.202, 3.436, 11.076], [5.42, 7.009, 12.198], [9.973, 4.476, 5.84], [4.266, 6.976, 11.119], [5.445, 0.479, 12.233], [5.882, 6.712, 7.384], [1.498, 6.208, 11.542], [10.487, 6.425, 12.26], [7.079, 10.242, 10.202], [1.796, 0.036, 7.688], [5.55, 1.588, 6.267], [4.544, 6.226, 8.142], [1.496, 7.309, 10.324], [3.195, 3.532, 8.234], [9.343, 6.691, 9.747], [8.658, 3.09, 11.089], [3.806, 4.071, 20.656], [7.242, 2.26, 11.043], [1.057, 1.199, 8.582], [6.973, 10.341, 8.594], [4.412, 6.795, 5.258], [4.245, 4.676, 7.76], [9.366, 8.758, 5.406], [4.045, 2.17, 8.343], [4.743, 6.294, 9.735], [7.913, 9.271, 5.986], [8.308, 4.665, 6.162], [7.144, 5.593, 5.359], [2.264, 9.379, 8.733], [1.176, 4.608, 11.446], [2.872, 6.86, 5.978], [5.365, 10.351, 8.236], [3.802, 8.466, 10.712], [7.734, 9.245, 7.635], [1.377, 2.08, 10.957], [6.051, 6.814, 5.773], [9.373, 2.661, 12.494], [7.751, 3.126, 6.136], [6.892, 0.71, 11.504], [9.873, 8.778, 12.043], [1.692, 9.843, 11.199], [1.921, 8.018, 13.383], [1.903, 3.441, 7.222], [8.018, 6.959, 12.083], [0.908, 4.65, 6.699], [8.504, 4.687, 11.149], [4.899, 0.355, 13.788], [0.64, 10.018, 6.717], [0.274, 8.526, 6.226], [4.538, 0.976, 7.385], [0.245, 1.641, 9.878], [1.712, 7.989, 5.588], [7.947, 0.388, 12.695], [1.22, 8.977, 15.475], [2.148, 5.841, 22.921], [10.322, 2.451, 20.421], [10.121, 2.346, 22.714], [2.689, 3.743, 17.153], [2.149, 9.342, 22.924], [3.086, 3.165, 19.037], [7.514, 8.02, 18.733], [5.483, 8.798, 18.749], [10.154, 5.845, 20.448], [8.943, 9.311, 14.755], [3.615, 9.34, 24.321], [6.279, 0.597, 23.219], [7.394, 2.348, 22.922], [4.866, 5.846, 22.737], [6.279, 7.595, 23.22], [6.422, 4.179, 21.147], [4.91, 0.594, 24.694], [7.314, 2.156, 19.676], [7.725, 4.097, 24.738], [9.889, 9.309, 20.513], [8.901, 1.64, 15.004], [0.667, 6.366, 18.775], [7.392, 9.347, 22.924], [3.14, 9.238, 20.469], [3.614, 2.34, 24.321], [8.871, 2.345, 24.302], [10.164, 7.596, 24.669], [7.723, 0.598, 24.737], [10.12, 5.844, 22.714], [3.614, 5.84, 24.319], [4.866, 9.346, 22.738], [0.802, 7.573, 21.118], [0.486, 7.829, 17.157], [2.466, 7.59, 24.738], [8.136, 9.8, 19.641], [2.467, 4.09, 24.737], [4.91, 7.592, 24.695], [1.035, 0.59, 23.202], [5.889, 7.582, 21.092], [5.186, 5.672, 20.466], [1.035, 4.09, 23.2], [1.746, 6.19, 16.312], [2.466, 0.59, 24.742], [4.436, 7.603, 17.31], [8.871, 5.844, 24.302], [10.437, 8.213, 13.88], [4.121, 1.572, 19.414], [10.165, 4.092, 24.67], [9.005, 4.19, 19.758], [10.162, 0.595, 24.67], [4.91, 4.094, 24.696], [5.489, 3.835, 18.795], [4.867, 2.347, 22.738], [5.98, 0.552, 21.162], [6.776, 6.014, 19.073], [5.04, 9.379, 20.604], [3.829, 6.581, 19.217], [2.149, 2.339, 22.924], [2.191, 7.79, 19.602], [1.034, 7.591, 23.2], [8.87, 9.345, 24.302], [5.448, 2.426, 20.612], [7.394, 5.846, 22.923], [8.845, 7.386, 20.219], [0.294, 0.571, 21.055], [7.725, 7.595, 24.736], [6.279, 4.096, 23.22], [10.12, 9.345, 22.714], [0.71, 4.18, 21.112], [1.349, 2.45, 19.296], [7.633, 2.597, 17.336], [9.251, 1.236, 13.524], [8.021, 4.926, 14.032], [6.769, 6.226, 13.287], [3.026, 4.276, 14.447], [6.908, 7.52, 14.491], [2.553, 8.279, 17.7], [3.436, 10.162, 13.946], [7.476, 10.424, 17.132], [9.59, 1.367, 18.64], [4.232, 3.491, 13.559], [0.51, 8.989, 18.904], [4.717, 1.958, 14.233], [3.466, 3.143, 12.061], [6.021, 10.16, 14.745], [4.394, 5.693, 16.53], [9.207, 5.064, 15.505], [7.347, 9.159, 15.702], [8.966, 8.128, 17.322], [0.274, 0.312, 13.199], [2.894, 5.029, 16.107], [10.004, 6.787, 15.261], [5.494, 4.585, 13.414], [8.236, 5.014, 17.138], [3.857, 8.157, 15.454], [7.991, 1.206, 18.295], [7.381, 4.128, 18.636], [0.028, 3.939, 15.414], [3.091, 6.118, 11.871]]}, "structure_after_r2SCAN": {"cell_angstrom": [10.5, 10.5, 30.0], "elements": "O Si Si Si O O O Si O O O O O O O Si O O Si Si O O Si O O Si O O Si O Si O Si O Si O O O Si O O O O O Si Si O O O Si O O O O Si O O Si O O O O O Si O Si O Si Si Si O O O O Hf O O O Hf Hf O Hf O Hf Hf O O Hf O O O O Hf O O O O Hf Hf O O O Hf O O Hf O O O O Hf O Hf Hf O O Hf Hf Hf O O O O O O O O O Hf O O Hf Hf Hf Hf O O O O Hf O O O O V O Ta O O O O O O V O O O O O Ta Ta O O V O O O O V Ta O O", "tags": "0001010110010101001110110111000101111000000100001001010101111010110001011212121111122222121211121222222211212221121212112122121111212212112221111111111111111111111111111111", "positions_angstrom": [[7.743, 0.365, 5.592], [9.655, 6.299, 8.21], [7.18, 1.645, 6.467], [9.106, 6.193, 11.275], [1.966, 5.513, 5.794], [2.826, 3.943, 9.712], [10.245, 7.582, 7.425], [2.283, 8.766, 10.212], [9.604, 2.798, 9.798], [6.762, 8.245, 5.397], [7.498, 1.3, 8.045], [9.941, 0.406, 10.541], [8.402, 5.485, 7.56], [6.23, 8.131, 16.911], [0.429, 5.288, 8.132], [0.184, 10.092, 11.728], [3.124, 0.401, 6.818], [3.268, 7.054, 7.556], [2.584, 8.976, 14.656], [2.183, 3.468, 11.082], [5.378, 7.052, 12.245], [9.973, 4.476, 5.84], [4.245, 6.995, 11.138], [5.399, 0.552, 12.246], [5.882, 6.712, 7.384], [1.444, 6.238, 11.507], [10.457, 6.435, 12.254], [7.052, 10.274, 10.208], [1.796, 0.036, 7.688], [5.55, 1.588, 6.267], [4.544, 6.226, 8.142], [1.453, 7.348, 10.301], [3.195, 3.532, 8.234], [9.319, 6.679, 9.746], [8.64, 3.098, 11.102], [3.582, 4.328, 20.708], [7.213, 2.289, 11.028], [1.057, 1.199, 8.582], [6.973, 10.341, 8.594], [4.412, 6.795, 5.258], [4.245, 4.676, 7.76], [9.366, 8.758, 5.406], [4.045, 2.17, 8.343], [4.727, 6.31, 9.744], [7.913, 9.271, 5.986], [8.308, 4.665, 6.162], [7.144, 5.593, 5.359], [2.264, 9.379, 8.733], [1.135, 4.644, 11.362], [2.872, 6.86, 5.978], [5.365, 10.351, 8.236], [3.788, 8.48, 10.704], [7.734, 9.245, 7.635], [1.378, 2.099, 10.957], [6.051, 6.814, 5.773], [9.347, 2.654, 12.504], [7.751, 3.126, 6.136], [6.85, 0.75, 11.515], [9.856, 8.799, 12.086], [1.684, 9.859, 11.212], [1.858, 8.11, 13.469], [1.903, 3.441, 7.222], [7.978, 6.976, 12.096], [0.908, 4.65, 6.699], [8.478, 4.695, 11.164], [4.86, 0.438, 13.812], [0.64, 10.018, 6.717], [0.274, 8.526, 6.226], [4.538, 0.976, 7.385], [0.244, 1.646, 9.886], [1.712, 7.989, 5.588], [7.907, 0.433, 12.701], [1.113, 9.143, 15.51], [1.855, 6.139, 23.039], [10.043, 2.746, 20.524], [9.828, 2.644, 22.832], [2.558, 3.903, 17.262], [1.856, 9.64, 23.042], [2.891, 3.318, 19.162], [7.257, 8.279, 18.828], [5.252, 9.061, 18.876], [9.892, 6.13, 20.554], [8.893, 9.456, 14.792], [3.321, 9.638, 24.439], [5.986, 0.895, 23.337], [7.101, 2.646, 23.04], [4.573, 6.144, 22.855], [5.986, 7.893, 23.338], [6.158, 4.482, 21.234], [4.616, 0.892, 24.812], [7.141, 2.418, 19.769], [7.432, 4.395, 24.856], [9.623, 9.591, 20.607], [8.909, 1.719, 15.023], [0.393, 6.645, 18.845], [7.098, 9.645, 23.042], [2.863, 9.552, 20.58], [3.321, 2.638, 24.439], [8.578, 2.644, 24.42], [9.87, 7.894, 24.787], [7.43, 0.896, 24.855], [9.827, 6.143, 22.832], [3.32, 6.138, 24.437], [4.573, 9.644, 22.856], [0.531, 7.859, 21.212], [0.307, 8.045, 17.256], [2.173, 7.888, 24.856], [7.905, 10.07, 19.665], [2.173, 4.389, 24.855], [4.617, 7.89, 24.812], [0.741, 0.889, 23.32], [5.605, 7.9, 21.216], [4.903, 5.996, 20.638], [0.741, 4.388, 23.317], [1.664, 6.364, 16.423], [2.173, 0.888, 24.86], [4.225, 7.827, 17.447], [8.578, 6.142, 24.42], [10.371, 8.303, 13.965], [3.903, 1.727, 19.635], [9.872, 4.39, 24.788], [8.737, 4.503, 19.841], [9.869, 0.893, 24.788], [4.617, 4.392, 24.814], [5.261, 3.935, 18.851], [4.574, 2.645, 22.856], [5.801, 0.819, 21.285], [6.434, 6.28, 19.187], [4.762, 9.709, 20.715], [3.554, 6.872, 19.373], [1.856, 2.637, 23.042], [1.939, 8.109, 19.72], [0.741, 7.89, 23.318], [8.577, 9.643, 24.42], [5.267, 2.68, 20.729], [7.1, 6.144, 23.04], [8.566, 7.657, 20.308], [-0.024, 0.862, 21.141], [7.431, 7.893, 24.854], [5.986, 4.394, 23.338], [9.826, 9.643, 22.832], [0.414, 4.477, 21.228], [1.111, 2.736, 19.454], [7.425, 2.888, 17.415], [9.224, 1.239, 13.56], [7.978, 5.006, 14.105], [6.744, 6.311, 13.358], [3.043, 4.4, 14.597], [6.948, 7.563, 14.607], [2.311, 8.532, 17.803], [3.383, 10.271, 13.972], [7.356, 10.718, 17.122], [9.393, 1.669, 18.686], [4.184, 3.595, 13.648], [0.239, 9.251, 18.987], [4.688, 2.046, 14.265], [3.386, 3.262, 12.153], [5.976, 10.228, 14.748], [4.279, 5.887, 16.748], [8.998, 5.255, 15.689], [7.315, 9.306, 15.822], [8.697, 8.392, 17.332], [0.262, 0.345, 13.203], [2.813, 5.2, 16.245], [9.907, 6.934, 15.409], [5.469, 4.65, 13.465], [7.912, 5.337, 17.241], [3.713, 8.323, 15.578], [7.804, 1.482, 18.338], [7.097, 4.402, 18.746], [-0.233, 4.088, 15.806], [3.026, 6.181, 11.878]]}, "run_times": ["melt and quench of 2 cells with the learned potential PET-MAD, 64 runs (172 atoms): 1,992 to 7,139 s each on 4 vCPUs (AMD EPYC, Intel Xeon).", "r²SCAN relaxation, 128 runs (172 atoms): 123 to 1,000 s each on 16 vCPUs (AMD EPYC, Intel Xeon).", "HSE06 single point, 4 runs (172 atoms): 624 to 1,039 s each on 16 vCPUs (AMD EPYC, Intel Xeon)."]}